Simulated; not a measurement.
{"formula": "Ba3Mg4In4", "space_group": "Immm", "property": "magnetic ground state among collinear orders", "method": {"name": "r²SCAN", "program": "dft", "known_error": "On metals with no moment on V to Ni or in an f shell in our tests, it told rightly whether a magnet has a net moment or is an antiferromagnet in 4 of 7, gave moments to 7 of 18 that have no magnetic order, and made weak magnets' moments several times too large. Its competing phases and elements may have used any of our builds. Put on one zero, their energies agreed within 0.13 meV per atom in nine of ten, but about one magnetic run in fifty ended in another state."}, "notes": ["The moments are spins alone, and a site's is that within a sphere whose radius is about 0.4 of its atom's shortest bond.", "A label such as In1 counts that element's sites, in the structure's order."], "caution": "Some of these results are doubtful; see the notes after them.", "values": {"magnetic_order": "antiferromagnetic", "kind_of_order_is_decided_in_this_method": true, "net_moment_μB_per_formula_unit": 0.0, "site_moments_μB": {"In1": [0.13, -0.13]}, "list_of_orders": [{"order": "the ground state's order", "energy_meV_per_magnetic_atom": -44}, {"order": "parallel spins", "energy_meV_per_magnetic_atom": 0}, {"order": "no moments", "energy_meV_per_magnetic_atom": 15.2}]}, "structure": {"cell": {"a": 5.074, "b": 8.151, "c": 16.967}, "sites": [["Ba", "2a", 0, 0, 0], ["Ba", "4j", 0.5, 0, 0.3705], ["Mg", "8l", 0, 0.3108, 0.3288], ["In", "4h", 0, 0.1813, 0.5], ["In", "4i", 0, 0, 0.2171]], "relaxed_in": "r²SCAN", "starting_structure": "a calculated one from the Alexandria database"}, "ground_state": {"method": "r²SCAN", "program": "dft", "energy_above_hull_meV_per_atom": 36}, "notes_on_the_results": {"notes": ["By their coarse meshes of k-points, the list's energies can be several meV off.", "Spins are opposed in all of the In1–In1 pairs at 2.96 Å. The spins form (110) layers 1.6 to 2.7 Å apart, two up and two down. Only some starts reach its moments, and DFT often gives such a metal moments that the real one lacks, so this one's may not be real.", "This is the lowest state found from seven collinear starts. The list's distances and energies, per magnetic atom, are from rougher runs with fewer k-points, on the structure relaxed from parallel spins. With the two compared states relaxed and with the full k-points, this state lies 47 meV per magnetic atom below parallel spins. The list leaves out further states, from −14.0 up. The atoms that count as magnetic here are half of the In."]}}